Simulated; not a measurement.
{"formula": "La8Ag", "space_group": "I4/mmm", "property": "electric field gradients and quadrupole couplings", "method": {"name": "r²SCAN", "program": "dft", "known_error": "In our tests on 74 crystals, 83 quadrupole couplings of various elements lay typically 10% from the measured ones, and within 25% four times in five, though small ones can be far off."}, "notes": ["The gradients are for atoms at rest. Vzz is the tensor's principal value of largest size. A coupling is the size of eQVzz/h, for the isotope's tabulated quadrupole moment Q (Stone, IAEA, INDC(NDS)-0833, 2021). A site's number counts its element's sites in the structure's order."], "caution": "Some of these results are doubtful; see the notes after them.", "values": {"sites": {"La1": {"Vzz_1e21_V_per_m2": -4.26, "asymmetry": 0.13, "Vzz_axis": "at right angles to c", "isotope": "139La", "quadrupole_coupling_size_MHz": 21.2, "highest_NQR_line_MHz": 4.53}, "La2": {"Vzz_1e21_V_per_m2": -8.33, "asymmetry": 0.13, "Vzz_axis": "at right angles to c (towards a neighbouring Ag)", "isotope": "139La", "quadrupole_coupling_size_MHz": 41.5, "highest_NQR_line_MHz": 8.87}, "Ag": {"Vzz_1e21_V_per_m2": -1.01, "asymmetry": 0.0}}}, "structure": {"cell": {"a": 10.877, "c": 5.172}, "sites": [["La", "8h", 0.3286, 0.3286, 0], ["La", "8i", 0.3109, 0, 0], ["Ag", "2a", 0, 0, 0]], "relaxed_in": "r²SCAN", "starting_structure": "a calculated one from the Alexandria database"}, "ground_state": {"method": "r²SCAN", "program": "dft", "energy_above_hull_meV_per_atom": 76, "magnetic_order": "none"}, "notes_on_the_results": {"notes": ["At Ag, a coarser mesh of k-points may change the gradient by up to a quarter, or by 0.04 × 10²¹ V/m² where it is small."]}, "run_times": {"this_property": ["r²SCAN single point with electric field gradients (9 atoms, 1,296 k-points): 16 s on 16 vCPUs (AMD EPYC).", "r²SCAN single point with electric field gradients (9 atoms, 648 k-points): 49 s on 4 vCPUs (Intel Xeon).", "Together these used 7.5 vCPU-minutes."]}}